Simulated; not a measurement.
{"formula": "Rb2KUSe4", "space_group": "P2/m", "property": "Bader charges", "method": {"name": "r²SCAN+rVV10, with Bader's analysis of the density", "program": "our DFT code", "known_error": "In our tests on over 100 crystals, our DFT code's and VASP's mean charges of an element differed by 0.01 e in the median, and by about 0.3 e at most, in perchlorates, where our DFT code's match a calculation with all the electrons."}, "notes": ["Sites are numbered by element in the order of the structure's list, and are given only where an element's atoms differ by 0.05 e or more.", "A Bader charge is not an oxidation state: in a salt it's usually smaller, and in an alloy it also counts how the atoms share the space.", "Our own script averages the atoms' charges, and gives any maximum of the density on a bond between two like atoms of a non-metal or metalloid to those atoms.", "The values leave out spin–orbit coupling.", "The remaining notes are on the crystal's structure and ground state.", "A partly filled 5f shell has several states in r²SCAN, and a calculation can end in one that is up to 0.1 eV per atom above the lowest, with another gap and another ranking of the magnetic orders.", "The ground state's moments on uranium are the spins alone, without the orbital moments that spin–orbit coupling brings. The real moments on uranium, and their order, may be quite different, or they may vanish.", "r²SCAN puts the filled 5f levels of uranium too high and the empty ones too low, so the real gap may be much wider than r²SCAN's.", "With spin–orbit coupling a gap in r²SCAN+rVV10 is usually too narrow, so it needn't be nearer the real one than the gap without.", "r²SCAN+rVV10 can choose the wrong magnetic order, or give one to a crystal that really has none."], "values": {"mean_charges_e": {"Rb": 0.79, "K": 0.78, "U": 2.02, "Se": -1.1}, "charges_of_unlike_sites_e": {"Rb1": 0.82, "Rb2": 0.77}, "mean_basin_volumes_Å3": {"Rb": 30.0, "K": 20.6, "U": 20.5, "Se": 40.8}}, "structure": {"cell": {"a": 7.863, "b": 4.355, "c": 8.136, "beta": 107.76}, "sites": [["Rb", "1a", 0, 0, 0], ["Rb", "1e", 0.5, 0.5, 0], ["K", "1f", 0, 0.5, 0.5], ["U", "1g", 0.5, 0, 0.5], ["Se", "2m", 0.2873, 0, 0.7001], ["Se", "2n", 0.2996, 0.5, 0.3056]], "relaxed_in": "r²SCAN+rVV10", "starting_structure": "a calculated one from the Alexandria database"}, "ground_state": {"method": "r²SCAN+rVV10", "program": "our DFT code", "energy_above_hull_meV_per_atom": 25, "magnetic_order": "antiferromagnetic"}, "run_times": {"this_property": ["Our DFT code, r²SCAN+rVV10 single point with Bader charges (16 atoms, 72 k-points, spin-polarised): 46 s on 16 vCPUs (Intel Xeon)."]}}